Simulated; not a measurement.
{"formula": "TlAgTe", "space_group": "Pnma", "property": "point defect", "of": {"defect": "Te vacancy"}, "method": {"name": "r²SCAN+rVV10 supercell at one k-point, searched from several starting structures in PBEsol, corrected for its size, and set against HSE06's band edges", "program": "VASP 6.6.1, with our DFT code for the band edges and the permittivity, and pydefect 0.10.1 for the correction", "known_error": "Seven anion vacancies' levels were 0.6 eV from measured ones on average; formation energies were 0.5 eV off for Schottky and Frenkel pairs, nearly all in halides, and a like calculation of neutral oxygen vacancies was 0.8 eV off."}, "notes": ["Charges from +2 to 0 were calculated, in a supercell of 48 atoms whose images lie 11.7 Å apart. There, at one mean-value k-point, away from Γ, VASP relaxed seven defect structures with PBEsol, and then, with r²SCAN+rVV10, the best at each charge that the defect held. A relaxation stops, often at its first step in the second functional, once it is predicted to gain under 4 meV more in the first or 8 meV in the second, and that gain is counted. One that runs out of steps may have up to 50 meV left. The size correction (after Kumagai and Oba) uses a static permittivity of 30 to 44 by axis.", "Only the nearest neighbours are listed, so longer bonds may be left out.", "The remaining notes are on the crystal's structure and ground state.", "r²SCAN+rVV10 puts Cu's and Ag's filled d levels too high, so such a compound's gap is typically 0.6 to 1.1 eV too narrow, and can close.", "With spin–orbit coupling a gap in r²SCAN+rVV10 is usually too narrow, so it needn't be nearer the real one than the gap without."], "caution": "Some of these results are doubtful; see the notes after them.", "structure": {"cell": {"a": 8.696, "b": 4.885, "c": 7.823}, "sites": [["Tl", "4c", 0.0144, 0.25, 0.1761], ["Ag", "4c", 0.335, 0.25, 0.916], ["Te", "4c", 0.1842, 0.25, 0.6013]], "relaxed_in": "r²SCAN+rVV10", "starting_structure": "a measured one from the Crystallography Open Database"}, "values": {"stable_charges": null, "transition_levels": null, "formation_energy_with_fermi_level_at_valence_band_top_eV": null, "formation_energy_with_fermi_level_in_mid_gap_eV": null}, "ground_state": {"method": "r²SCAN+rVV10", "program": "our DFT code", "energy_above_hull_meV_per_atom": 0, "magnetic_order": "none"}, "notes_on_the_results": {"notes": ["The band edges are HSE06's, by our DFT code, 1.1 eV apart. Aligned by the mean electrostatic potential, HSE06's valence-band top lies 0.23 eV below r²SCAN+rVV10's, and its conduction-band bottom 0.03 eV above r²SCAN+rVV10's, whose gap is 0.83 eV with the supercell's settings. These values leave out spin–orbit coupling, which narrows the ground state's gap by 0.25 eV. Unless it is said below, a deep level stays put while those edges move, so its depth changes by that edge's shift.", "The defect's levels aren't settled, since at a charge of 0 the whole cell rearranged. Started from the same rearrangement, the perfect supercell gains nothing that matters in PBEsol, so the rearrangement is the defect's own, and reaches too far for this cell.", "The study goes on without counting those runs of the defect, so none of the numbers below is settled. As the Fermi level rises through the gap, the defect's charge goes from +2 to 0. (+2/0) lies 0.30 eV above the valence-band top and 0.79 eV below the conduction-band bottom. It takes more than one electron at once (negative U), and there the charge +1 lies 0.42 eV higher.", "At a charge of +2, its 4 nearest Ag (at first 2.79 to 3.04 Å away) move by 0.5 to 0.7 Å outwards. At a charge of 0, one Ag atom nearby moves 1.6 Å towards the site, and then has 3 Ag at 2.78 to 2.94 Å, 2 Te at 2.89 to 3.33 Å and 3 Tl at 3.05 to 3.27 Å, while one other Ag atom moves 1.3 Å towards the site.", "Formation energy, not settled: 1.64 eV with the Fermi level in mid-gap (1.04 eV at the valence-band top and 1.64 eV at the conduction-band bottom), under the conditions of growth that favour the defect most, with a chemical potential, counted from the element at 0 K, of −0.42 eV for Te, in equilibrium with elemental Ag and solid Tl₃AgTe₂ from the Materials Project. Under the conditions that favour it least, it costs 0.41 eV more.", "At a charge of +1 the defect can capture a hole from the valence-band top, which frees 0.72 eV. Its luminescence isn't settled, since its levels aren't, so these numbers are only for information. The atoms then move, by 13.8 amu^½ Å in mass-weighted distance, and give 0.33 eV to phonons, so the emission peaks at 0.39 eV. Of that relaxation, 0.08 eV is the correction for the cell's size, mostly for the ions' polarisation beyond it. The motion and its forces are only those within the cell. By the forces that set off that motion, the phonons' mean energy is 6 meV, and so the Huang–Rhys factor is 58. That makes the band 0.10 eV wide at half its height in the cold, and 0.31 eV at 300 K. The two states' parabolas cross 0.12 eV up, which is the classical barrier to capture without light. Any error in HSE06's gap passes into these energies. This capture is at the level (+2/+1), 0.72 eV above the valence-band top and 0.37 eV below the conduction-band bottom. That isn't among the levels above, since the state at a charge of +1 misses being stable by 0.42 eV where it comes nearest. In that state, with one unpaired electron and 40% of the atoms' spin on two Tl, one Ag and one Te, its 4 nearest Ag (at first 2.79 to 3.04 Å away) move by 0.1 to 0.6 Å outwards.", "At a charge of 0 at least one starting structure didn't settle, or rearranged the whole cell, and is left out. No run was made at a negative charge, since the search stops where PBEsol shows no level of the defect's own for more electrons, so such a state isn't ruled out. That near the valence-band top, and at so high a charge, (+2/0) may not lie in the gap at all, given the error of the correction for the cell's size.", "These further numbers aren't settled. Another state at a charge of 0 isn't counted, since the whole cell rearranged. If it is counted, then by r²SCAN+rVV10's own states, at +2, +1 and 0, (+2/0) lies 0.23 eV above the valence-band top. The formation energy in mid-gap is then 1.50 eV, under the conditions of growth that favour the defect most."]}, "run_times": {"this_property": ["Our DFT code, r²SCAN single point, 2 runs (12 atoms): 9 s (45 k-points) and 13 s (128 k-points) on 4 vCPUs (Intel Xeon 6975P-C).", "Our DFT code, r²SCAN single point with band energies, 5 runs (12 atoms, 72 k-points): from 12 s (bands at 10 k-points) to 38 s (bands at 87 k-points) on 4 vCPUs, summing to 1.9 min.", "Our DFT code, HSE06 single point with band energies (12 atoms, 54 k-points, bands at 8 k-points): 5.2 min on 16 vCPUs (AMD EPYC).", "Our DFT code, HSE06 single point (12 atoms, 54 k-points): 2.1 min on 16 vCPUs (AMD EPYC).", "Our DFT code, r²SCAN single point with band energies (12 atoms, 72 k-points, bands at 4 k-points): 17 s on 4 vCPUs (AMD EPYC).", "Our DFT code, r²SCAN DFPT Γ-point phonons, permittivity and Born charges with their ground state (12 atoms, 72 k-points, 270-point k-mesh for the density and further k-points of its own for the field's response): 3.3 min on 16 vCPUs (AMD EPYC).", "pydefect, finite-size charge corrections, 8 runs: 2 to 3 s each on 4 vCPUs (AMD EPYC), summing to 17 s.", "Its runs, timed or not, include those on the perfect crystal, and any on an element, but not those behind its hull of competing phases."]}}